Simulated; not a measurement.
{"formula": "Bi2NiPdO6", "space_group": "P2_1/c", "property": "altermagnetism and spin splitting", "method": {"name": "r²SCAN+U (U = 2.4 eV on Ni)", "program": "dft", "known_error": "Its classing of a given order agreed with a second analysis for all 137 antiferromagnets in our tests, so it is as sure as the calculated order and structure."}, "notes": ["In the calculated order, spins are opposed in all of the Ni–Ni pairs at 5.45 Å and in none at 5.53 Å. The real crystal's pattern can be another.", "The values leave out spin–orbit coupling.", "The remaining notes are on the crystal's structure and ground state.", "In our tests on oxides of divalent Mn or Ni, the gap in r²SCAN with a U was mostly too narrow, by up to 1.8 eV.", "r²SCAN+U can choose the wrong magnetic order, or give one to a crystal that really has none."], "values": {"is_altermagnet": false, "largest_spin_moment_within_a_sphere_μB": 1.65, "best_other_order_less_best_altermagnet_meV_per_magnetic_atom": -10}, "structure": {"cell": {"a": 5.45, "b": 5.76, "c": 9.446, "beta": 124.27}, "sites": [["Bi", "4e", 0.2419, 0.0644, 0.7338], ["Ni", "2a", 0, 0, 0], ["Pd", "2d", 0.5, 0, 0.5], ["O", "4e", 0.1563, 0.0383, 0.2542], ["O", "4e", 0.2092, 0.6818, 0.0266], ["O", "4e", 0.3554, 0.2175, 0.0616]], "relaxed_in": "r²SCAN+U (U = 2.4 eV on Ni)", "starting_structure": "a calculated one from the Alexandria database"}, "ground_state": {"method": "r²SCAN+U", "program": "dft", "energy_above_hull_meV_per_atom": 25, "magnetic_order": "antiferromagnetic"}, "notes_on_the_results": {"notes": ["It isn't an altermagnet, since a translation takes one spin's atoms to the other's, which makes the two spins' bands the same at every k-point. Of the orders that were searched, the best altermagnet lies 10 meV per Ni higher. That compares the best order of each sort on the structure and k-points of the search's rougher runs, and so leaves out what each gains by relaxing."]}}